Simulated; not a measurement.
{"formula": "Ni2PdF6", "space_group": "P4_2/mnm", "property": "phonon spectrum", "method": {"name": "harmonic phonons by finite displacements in r²SCAN+U", "program": "The DFT code for the forces and phonopy 4.13 for the interpolation, with our own scripts for the force constants and sums", "known_error": "In our tests of r²SCAN on magnetic insulators, mostly with a U, the highest optical frequency at Γ, without any longitudinal shift, was typically 1% from the measured one and at worst 35% (17 crystals), and the entropy, which lacks the spins' part, up to 22% too low (4)."}, "notes": ["The force constants are from frozen waves at 6 distinct wavevectors, on a superlattice that is at least 9 Å across.", "The LO–TO splitting is from Born charges and ε∞ found by perturbation theory with PBEsol+U, on the crystal as relaxed in PBEsol+U, with a U of 6.2 eV on Ni and 3.5 eV on Pd, so the longitudinal modes and the highest frequency are less sure than the rest.", "The optical frequencies at Γ are without the shift of the longitudinal modes.", "On a superlattice under 10 Å across the displacements may be off by 5% or more, since it has few of the long waves on which they rest.", "The sums over the modes are given whether or not the crystal survives to each temperature, and leave out anharmonicity, thermal expansion and the spins' part.", "An instability between the calculated wavevectors could be missed, as could a weak one to a uniform strain.", "The Debye temperature is that of a Debye spectrum with the same mean frequency, and can lie far from the usual one, which rests on the sound waves.", "The dispersion's lines are in the reciprocal axes of the conventional cell, and run from Γ up to the wave that doubles the primitive cell. A point with * is interpolated, which is least sure for the lowest branches, and can make a real mode imaginary. At ζ = 0 the longitudinal modes have their shift for that direction. On a superlattice under 10 Å across, a low mode with * can be off by half or more, as one was in our test of HfVGe.", "The remaining notes are on the crystal's structure and ground state.", "r²SCAN+U can choose the wrong magnetic order, or give one to a crystal that really has none."], "caution": "The crystal's structure or ground state is in some doubt; see the notes after the results.", "values": {"has_imaginary_modes": false, "highest_frequency_cm-1": 527, "optical_frequencies_at_gamma_cm-1": [45, 95, 95, 102, 102, 131, 136, 142, 158, 158, 188, 188, 189, 191, 191, 194, 213, 218, 218, 219, 233, 233, 236, 236, 262, 267, 267, 297, 297, 333, 333, 342, 342, 350, 365, 366, 370, 372, 399, 400, 400, 406, 406, 417, 426, 426, 462, 482, 485, 509, 521], "highest_longitudinal_frequency_at_gamma_cm-1": 524, "frequencies_at_zone_boundary_cm-1": {"Z": [41, 41, 50, 50, 85, 85, 106, 106, 138, 138, 165, 165, 166, 166, 172, 172, 176, 176, 196, 196, 206, 206, 236, 236, 254, 254, 256, 256, 263, 263, 305, 305, 321, 321, 347, 347, 363, 363, 371, 371, 395, 395, 405, 405, 418, 418, 419, 419, 474, 474, 484, 484, 516, 516], "M": [78, 78, 87, 87, 97, 97, 122, 122, 135, 135, 144, 144, 157, 157, 171, 171, 179, 179, 180, 180, 198, 198, 232, 232, 238, 238, 264, 264, 299, 299, 300, 300, 339, 339, 347, 347, 350, 350, 366, 366, 370, 370, 400, 400, 405, 405, 427, 427, 470, 470, 471, 471, 513, 513], "A": [80, 80, 87, 87, 106, 106, 129, 129, 136, 136, 156, 156, 161, 161, 166, 166, 169, 169, 180, 180, 182, 182, 204, 204, 257, 257, 286, 286, 289, 289, 308, 308, 326, 326, 351, 351, 353, 353, 360, 360, 374, 374, 395, 395, 417, 417, 419, 419, 470, 470, 472, 472, 513, 513], "X": [83, 83, 105, 105, 118, 118, 127, 127, 128, 128, 139, 139, 158, 158, 168, 168, 188, 188, 194, 194, 209, 209, 216, 216, 247, 247, 253, 253, 272, 272, 306, 306, 338, 338, 338, 338, 355, 355, 357, 357, 358, 358, 412, 412, 423, 423, 434, 434, 466, 466, 484, 484, 526, 526], "R": [94, 94, 100, 100, 112, 112, 131, 131, 132, 132, 151, 151, 160, 160, 170, 170, 183, 183, 183, 183, 205, 205, 208, 208, 237, 237, 257, 257, 288, 288, 313, 313, 329, 329, 334, 334, 354, 354, 359, 359, 368, 368, 415, 415, 417, 417, 430, 430, 462, 462, 498, 498, 518, 518]}, "dispersion_cm-1": {"(ζ, 0, 0)": {"ζ = 0": [0, 0, 0, 45, 95, 95, 102, 102, 131, 136, 142, 158, 159, 188, 188, 189, 191, 194, 194, 213, 218, 219, 229, 233, 233, 236, 236, 262, 267, 274, 297, 297, 333, 333, 342, 342, 350, 365, 366, 370, 372, 399, 400, 400, 406, 406, 417, 426, 462, 482, 485, 509, 521, 524], "ζ = 1/4*": [43, 69, 77, 89, 99, 100, 110, 114, 124, 135, 136, 142, 165, 172, 179, 186, 192, 192, 197, 204, 210, 215, 223, 226, 235, 237, 255, 255, 270, 274, 301, 301, 335, 337, 337, 346, 348, 358, 359, 363, 365, 370, 400, 411, 413, 422, 428, 452, 456, 467, 480, 501, 522, 526], "ζ = 1/2": [83, 83, 105, 105, 118, 118, 127, 127, 128, 128, 139, 139, 158, 158, 168, 168, 188, 188, 194, 194, 209, 209, 216, 216, 247, 247, 253, 253, 272, 272, 306, 306, 338, 338, 338, 338, 355, 355, 357, 357, 358, 358, 412, 412, 423, 423, 434, 434, 466, 466, 484, 484, 526, 526]}, "(ζ, ζ, 0)": {"ζ = 0": [0, 0, 0, 45, 95, 95, 102, 102, 131, 136, 142, 158, 159, 188, 188, 189, 191, 194, 194, 213, 218, 219, 229, 233, 233, 236, 236, 262, 267, 274, 297, 297, 333, 333, 342, 342, 350, 365, 366, 370, 372, 399, 400, 400, 406, 406, 417, 426, 462, 482, 485, 509, 521, 524], "ζ = 1/4*": [46, 61, 91, 103, 104, 112, 116, 125, 135, 135, 135, 142, 153, 162, 174, 176, 185, 190, 194, 204, 206, 210, 217, 224, 236, 248, 252, 256, 273, 289, 298, 305, 336, 338, 339, 344, 349, 355, 356, 362, 368, 376, 401, 406, 407, 428, 430, 445, 454, 468, 479, 493, 520, 522], "ζ = 1/2": [78, 78, 87, 87, 97, 97, 122, 122, 135, 135, 144, 144, 157, 157, 171, 171, 179, 179, 180, 180, 198, 198, 232, 232, 238, 238, 264, 264, 299, 299, 300, 300, 339, 339, 347, 347, 350, 350, 366, 366, 370, 370, 400, 400, 405, 405, 427, 427, 470, 470, 471, 471, 513, 513]}, "(0, 0, ζ)": {"ζ = 0": [0, 0, 0, 45, 95, 95, 102, 102, 131, 136, 142, 158, 158, 188, 188, 189, 191, 191, 194, 213, 218, 218, 219, 233, 233, 236, 236, 262, 267, 267, 297, 297, 333, 333, 342, 342, 365, 366, 367, 372, 399, 400, 400, 406, 406, 417, 426, 426, 462, 482, 482, 485, 509, 521], "ζ = 1/4*": [22, 22, 54, 58, 72, 72, 113, 124, 124, 135, 158, 158, 160, 167, 183, 183, 186, 191, 191, 198, 211, 211, 236, 236, 243, 243, 243, 264, 264, 267, 300, 300, 327, 327, 345, 345, 363, 365, 370, 372, 397, 397, 400, 411, 411, 413, 424, 424, 467, 481, 483, 484, 512, 520], "ζ = 1/2": [41, 41, 50, 50, 85, 85, 106, 106, 138, 138, 165, 165, 166, 166, 172, 172, 176, 176, 196, 196, 206, 206, 236, 236, 254, 254, 256, 256, 263, 263, 305, 305, 321, 321, 347, 347, 363, 363, 371, 371, 395, 395, 405, 405, 418, 418, 419, 419, 474, 474, 484, 484, 516, 516]}}, "density_of_states": {"bin_width_cm-1": 40, "percent_of_modes": [0, 3, 9, 12, 13, 8, 8, 5, 13, 6, 10, 5, 5, 1]}, "mean_frequency_cm-1": 273, "mean_frequency_by_element_cm-1": {"Ni": 232, "Pd": 171, "F": 304}, "debye_temperature_of_the_mean_frequency_K": 524, "widest_gap_cm-1": 8, "branch_groups": [{"branches": 32, "range_cm-1": [0, 313], "kinetic_energy_percent": {"F": 53, "Ni": 30, "Pd": 17}}, {"branches": 22, "range_cm-1": [321, 527], "kinetic_energy_percent": {"F": 87, "Ni": 10}}], "zero_point_energy_meV_per_atom": 50.8, "vibrational_free_energy_meV_per_atom": {"50 K": 51, "100 K": 49, "200 K": 37, "298 K": 17, "600 K": -83, "1000 K": -274}, "vibrational_entropy_J_per_K_mol_atoms": {"50 K": 1.4, "100 K": 5.9, "200 K": 15.6, "298 K": 23.5, "600 K": 39.4, "1000 K": 51.8}, "isochoric_heat_capacity_J_per_K_mol_atoms": {"50 K": 3.5, "100 K": 9.9, "200 K": 17.9, "298 K": 21.2, "600 K": 23.9, "1000 K": 24.6}, "isochoric_specific_heat_at_298_K_J_per_g_K": 0.565, "mean_on_site_force_constant_N_per_m": {"Ni": 223, "Pd": 244, "F": 122}, "rms_displacement_along_one_axis_at_298_K_Å": {"Ni": 0.077, "Pd": 0.076, "F": 0.105}, "rms_displacement_along_one_axis_at_0_K_Å": {"Ni": 0.04, "Pd": 0.035, "F": 0.062}, "rms_displacement_by_axis_at_298_K_Å": {"Ni": {"c": 0.073, "perpendicular to c": 0.079}, "Pd": {"c": 0.073, "perpendicular to c": 0.078}, "F": {"c": 0.09, "perpendicular to c": 0.112}}}, "structure": {"cell": {"a": 4.788, "c": 9.483}, "sites": [["Ni", "4e", 0, 0, 0.3327], ["Pd", "2a", 0, 0, 0], ["F", "4f", 0.3166, 0.3166, 0], ["F", "8j", 0.296, 0.296, 0.3226]], "relaxed_in": "r²SCAN+U (U = 2.4 eV on Ni)", "starting_structure": "a calculated one from the Alexandria database"}, "ground_state": {"method": "r²SCAN+U", "program": "dft", "energy_above_hull_meV_per_atom": 16, "magnetic_order": "antiferromagnetic"}, "notes_on_the_results": {"notes": ["The zone's boundary is listed only where a wave doubles the cell. The softest mode there has 34% of its kinetic energy on F, 33% on Ni and 32% on Pd, and moves the atoms mostly perpendicular to c.", "The forces are those of its calculated antiferromagnetic order at 0 K.", "The remaining notes are on the crystal's structure and ground state.", "The crystal has moments on Pd, which has no U, and in our tests on such compounds the gap in r²SCAN+U was typically a third of HSE06's."]}, "run_times": {"this_property": ["r²SCAN+U single point, 42 runs (spin-polarised): from 17 s (18 atoms, 128 k-points) to 2.4 min (36 atoms, 64 k-points) on 16 vCPUs, summing to 46 min.", "PBEsol+U single point, 2 runs (18 atoms, spin-polarised): 16 s (75 k-points) and 23 s (192 k-points) on 4 vCPUs (AMD EPYC).", "PBEsol+U relaxation (18 atoms, 75 k-points, spin-polarised, 5 steps): 10 s on 16 vCPUs (AMD EPYC).", "PBEsol+U single point with band energies, 6 runs (18 atoms, 192 k-points, spin-polarised): from 9 s (bands at 9 k-points) to 30 s (bands at 20 k-points) on 16 vCPUs, summing to 88 s.", "PBEsol+U DFPT permittivity and Born charges with their ground state (18 atoms, 64 k-points, further k-points of its own for the field's response, spin-polarised): 47 s on 16 vCPUs (AMD EPYC).", "phonopy, phonon spectrum and thermal properties from given force constants (18 atoms): 4 s on 4 vCPUs (AMD EPYC).", "phonopy, phonon density of states from given force constants (18 atoms): 2 s on 4 vCPUs (AMD EPYC).", "phonopy, phonon dispersion from given force constants (18 atoms): 2 s on 4 vCPUs (AMD EPYC).", "Together these used 13 vCPU-hours."]}}